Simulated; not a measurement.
{"title": "Infrared bands before and after a step. PH₃(g) → PH₂* + H*, at the two atoms of one dimer (bare Ge and bare Ge) on Si(001)-2×1", "sort": "dissociative adsorption", "process": "epitaxy on Si from the vapour, or its doping, pretreatment or contamination", "equation": "PH₃(g) → PH₂* + H*", "surface": "Si(001)-2×1: rows of dimers, eight to a cell. It is clean. The site is the two atoms of one dimer (Ge and Ge), which are bare. In the equation, * marks a group on the surface.", "molecules": ["phosphine"], "series": [{"series": "dissociative adsorption, as the site's atoms change (reaction: PH₃(g) → PH₂* + H*; crystal: Si; face: (001)-2×1; cover of the other sites: none; site: the two atoms of one dimer)", "what_changes": "the site's atoms", "here": "at the two atoms of one dimer (bare Ge and bare Ge)"}, {"series": "dissociative adsorption, as the reaction changes (crystal: Si; face: (001)-2×1; cover of the other sites: none; at the two atoms of one dimer (bare Ge and bare Ge))", "what_changes": "the reaction", "here": "PH₃(g) → PH₂* + H*"}, {"series": "dissociative adsorption, as the crystal changes (reaction: PH₃(g) → PH₂* + H*; face: (001)-2×1; cover of the other sites: none; strain: that of growth on Si; at the two atoms of one dimer (bare Ge and bare Ge))", "what_changes": "the crystal", "here": "Si"}, {"series": "dissociative adsorption, as the cover of the other sites changes (reaction: PH₃(g) → PH₂* + H*; crystal: Si; face: (001)-2×1; at the two atoms of one dimer (bare Ge and bare Ge))", "what_changes": "the cover of the other sites", "here": "none"}, {"series": "dissociative adsorption, as the site changes (reaction: PH₃(g) → PH₂* + H*; crystal: Si; face: (001)-2×1; cover of the other sites: none; site's atoms: Ge and Ge)", "what_changes": "the site", "here": "at the two atoms of one dimer (bare Ge and bare Ge)"}], "method": {"structures": "The slab has 7 atomic layers, and was built at the bulk's r²SCAN+rVV10 lattice constants. Its lowest two layers are held, as is the underside's ending of H. The top's reconstruction and cover were chosen, and weren't tested against others. A learned potential (or in a few steps a rule) proposed the step's product, and r²SCAN+rVV10 in our DFT code relaxed it and the surface before the step. Lower forms may exist. The periodic cell is 15.37 by 15.37 Å at 90°, with about 10 Å of vacuum along z. For this record each method relaxed all but the 64 held atoms again, in that same cell, by our quasi-Newton optimiser on VASP's forces, to 0.015 eV/Å unless a doubt says otherwise.", "dft": "Plane-wave PAW DFT in VASP 6.6.1, with a cutoff of 520 eV, the single k-point (0.25, 0.25), Gaussian smearing of 0.02 eV, a dipole correction, and no spin unless a note says so. A value is r²SCAN+rVV10's unless it names another method.", "vibrations": "Each method's force constants are from central differences of its forces, at ±0.03 Å, or ±0.015 Å for an H on C, N, O, F or another H. Only the atoms whose positions are listed move: the added and the reacting groups, some other groups whose bond to H the step stretches, shortens or turns, and some of the atoms that hold them. The others are held in place, and atoms that a translation of the slab relates share their constants.", "bands": "A band gathers nearby modes with one assignment, and gives their summed intensity and their mean wavenumber, weighted by the intensities of r²SCAN+rVV10's modes. Another method's modes, and those with every moving H replaced by D, are matched by overlap, and left out where that is poor. Modes under 300 cm⁻¹ aren't given, nor the slab's own, nor most that are dark because like groups move out of phase. A band's coupling is the kinetic energy that the held neighbours would have as free masses, as a share of its own. It's stated from 4%, where the band is less sure, and the band is left out from 8%, or from 30% for a ligand's own motion. Some that are given still lie among the slab's own phonons, and would mix with them.", "assignments": "Our code makes the assignments, by each bond's share of the potential energy and the bends' kinetic energies. Shares are rough for bends, and for bonds in a ring or a bridge, so a name with a share under half is unsure too. “On” lists a group's bonded neighbours, and a dash says nothing of a bond's order. Symmetric and antisymmetric compare a bridge's bonds to like atoms, and otherwise the like bonds of the atom that is named first. A force constant is the Cartesian one between the bond's two atoms, along the bond, and not a valence one.", "intensities": "An intensity is the usual double-harmonic one, per mole of cells, for only the named directions of the field. The normal one is from the slope of the whole cell's dipole, so it includes the slab's screening, and is that for a field in the vacuum. That slope is found from the forces in fields of ±0.1 V/Å. The in-plane one sums both directions, from PBEsol's Born charges by perturbation theory, with no dipole correction. These are rough on so few k-points, and what their sum misses zero by is taken off the slab's own heavy atoms. ", "anharmonicity": "“With anharmonicity” is an estimate for stretches of H, which takes each bond as a Morse oscillator whose exponent is from DFT's forces at ±0.06 Å, with one exponent for all of a carbon's H. It's rough for hydrogen-bonded groups."}, "known_errors": ["Against 31 measured bands of groups on semiconductors, r²SCAN+rVV10's wavenumbers (with anharmonicity for stretches of H, and otherwise harmonic) are a median 0.6% off, or 12 cm⁻¹, with 12 too high. 30 are within 6%, and the worst is 7% off. Of 23 differences of 20 cm⁻¹ or more between like bands, 23 have the right sign, and their median error is 30%. That passed our marks, which were a median of 2.5%, nine in ten within 6%, four signs in five, and differences to 50%.", "Intensities weren't checked on surfaces. In 21 measured bands of 8 small gases, r²SCAN+rVV10's are a median 18% off, and lie between 0.7 and 1.6 times the measured ones, which are themselves unsure by 10 to 20%.", "On 10 structures, letting one more shell of atoms move moved the bands above 1200 cm⁻¹ by a median of under 0.1% (at most 0.9%), and moved or split the lower ones by a median 0.7% (at most 7.4%). The former's intensities of over 10 km/mol changed by a median of under 1% (at most 87%).", "On 10 structures, a cutoff of 800 eV with finer grids (or on a metal a finer k-mesh and semicore shells) moved the bands above 1200 cm⁻¹ by a median 0.4% (at most 0.9%), and moved or split the lower ones by a median 0.2% (at most 2.1%). The former's intensities of over 10 km/mol changed by a median 3% (at most 25%).", "Wavenumbers are unscaled, and are for this one structure at rest, with its periodic images moving in phase. Overtones, Fermi resonances, line widths, temperature, other conformers and sites, and coupling to groups that are held are all left out."], "after_the_step": {"moving_atoms": "Ge₂PH₃", "modes_given": "9 of 18", "bands": [{"assignment": "antisymmetric P–H stretch of PH₂ on Ge", "at": "P145", "modes": 1, "harmonic_per_cm": {"r²SCAN+rVV10": 2359, "rev-vdW-DF2": 2271, "PBEsol": 2278}, "with_anharmonicity_per_cm": 2266, "harmonic_with_D_per_cm": 1695, "normal_intensity_km_per_mol": {"r²SCAN+rVV10": 2.4, "rev-vdW-DF2": 2.5, "PBEsol": 2.1}, "in_plane_intensity_km_per_mol": {"PBEsol": 13}, "bond_Å": {"r²SCAN+rVV10": 1.424, "rev-vdW-DF2": 1.437, "PBEsol": 1.439}, "force_constant_eV_per_Å2": 19.6}, {"assignment": "P–H stretch of PH₂ on Ge", "at": "P145", "modes": 1, "harmonic_per_cm": {"r²SCAN+rVV10": 2339, "rev-vdW-DF2": 2243, "PBEsol": 2253}, "with_anharmonicity_per_cm": 2245, "harmonic_with_D_per_cm": 1679, "normal_intensity_km_per_mol": {"r²SCAN+rVV10": 0.0, "rev-vdW-DF2": 0.0, "PBEsol": 0.1}, "in_plane_intensity_km_per_mol": {"PBEsol": 3.7}, "bond_Å": {"r²SCAN+rVV10": 1.425, "rev-vdW-DF2": 1.439, "PBEsol": 1.441}, "force_constant_eV_per_Å2": 19.4}, {"assignment": "Ge–H stretch of GeH on Ge and two Si", "at": "Ge12", "modes": 1, "harmonic_per_cm": {"r²SCAN+rVV10": 2082, "rev-vdW-DF2": 1985, "PBEsol": 2015}, "with_anharmonicity_per_cm": 2002, "harmonic_with_D_per_cm": 1482, "normal_intensity_km_per_mol": {"r²SCAN+rVV10": 18, "rev-vdW-DF2": 18, "PBEsol": 15}, "in_plane_intensity_km_per_mol": {"PBEsol": 51}, "bond_Å": {"r²SCAN+rVV10": 1.537, "rev-vdW-DF2": 1.552, "PBEsol": 1.546}, "force_constant_eV_per_Å2": 15.3}, {"assignment": "scissor of PH₂ on Ge", "at": "P145", "modes": 1, "harmonic_per_cm": {"r²SCAN+rVV10": 1080, "rev-vdW-DF2": 1050, "PBEsol": 1029}, "harmonic_with_D_per_cm": 775, "normal_intensity_km_per_mol": {"r²SCAN+rVV10": 1.0, "rev-vdW-DF2": 0.7, "PBEsol": 0.6}, "in_plane_intensity_km_per_mol": {"PBEsol": 34}}, {"assignment": "rock of PH₂ on Ge", "at": "P145", "modes": 1, "harmonic_per_cm": {"r²SCAN+rVV10": 688, "rev-vdW-DF2": 659, "PBEsol": 657}, "harmonic_with_D_per_cm": 494, "normal_intensity_km_per_mol": {"r²SCAN+rVV10": 1.4, "rev-vdW-DF2": 1.9, "PBEsol": 2.1}, "in_plane_intensity_km_per_mol": {"PBEsol": 70}}, {"assignment": "wag of PH₂ on Ge", "at": "P145", "modes": 1, "harmonic_per_cm": {"r²SCAN+rVV10": 650, "rev-vdW-DF2": 630, "PBEsol": 620}, "harmonic_with_D_per_cm": 481, "normal_intensity_km_per_mol": {"r²SCAN+rVV10": 2.0, "rev-vdW-DF2": 1.8, "PBEsol": 1.4}, "in_plane_intensity_km_per_mol": {"PBEsol": 68}}, {"assignment": "bend of GeH on Ge and two Si", "at": "Ge12", "modes": 2, "harmonic_per_cm": {"r²SCAN+rVV10": 568, "rev-vdW-DF2": 540, "PBEsol": 542}, "range_per_cm": [548, 573], "harmonic_with_D_per_cm": 405, "normal_intensity_km_per_mol": {"r²SCAN+rVV10": 0.3, "rev-vdW-DF2": 0.3, "PBEsol": 0.2}, "in_plane_intensity_km_per_mol": {"PBEsol": 850}}, {"assignment": "Ge–P stretch of PH₂ on Ge", "at": "P145", "modes": 1, "harmonic_per_cm": {"r²SCAN+rVV10": 345, "rev-vdW-DF2": 329, "PBEsol": 338}, "harmonic_with_D_per_cm": 336, "normal_intensity_km_per_mol": {"r²SCAN+rVV10": 0.9, "rev-vdW-DF2": 0.8, "PBEsol": 0.8}, "in_plane_intensity_km_per_mol": {"PBEsol": 3.9}, "bond_Å": {"r²SCAN+rVV10": 2.335, "rev-vdW-DF2": 2.357, "PBEsol": 2.338}, "force_constant_eV_per_Å2": 8.5}], "agreement": "rev-vdW-DF2's wavenumbers lie a mean 4.0% below r²SCAN+rVV10's, and it agrees on the order of 4 of 4 pairs of bands 20 to 200 cm⁻¹ apart. PBEsol's wavenumbers lie a mean 3.8% below r²SCAN+rVV10's, and it agrees on the order of 4 of 4 pairs of bands 20 to 200 cm⁻¹ apart.", "positions_Å": "Ge11 8.27 7.69 13.77; Ge12 10.77 7.69 13.80; P145 7.51 7.56 15.98; H146 11.38 7.69 15.21; H147 6.15 7.57 15.58; H148 7.55 8.98 16.15"}, "difference_spectrum": {"about": "r²SCAN+rVV10's harmonic spectrum of the moving groups alone, after the step less before, for a field along the normal, with Gaussian lines 20 cm⁻¹ wide at half height. These are its largest peaks above 950 cm⁻¹ that come from the bands given, each as the km/mol of one line of the same height. A band that only shifts makes a loss beside a gain, though one of the two can be too low or too weak to be listed. Gases aren't included. Nor are any groups that were held, whose intensities can change by as much or more, as an adsorbate screens or turns them.", "peaks": [{"per_cm": 2359, "gain": 2.4, "mostly": "antisymmetric P–H stretch of PH₂ on Ge"}, {"per_cm": 2082, "gain": 18, "mostly": "Ge–H stretch of GeH on Ge and two Si"}, {"per_cm": 1080, "gain": 1.0, "mostly": "scissor of PH₂ on Ge"}]}, "notes": ["No bands were calculated before the step, where the reacting site has only bare atoms."], "run_times": ["r²SCAN+rVV10 relaxation in VASP, after a rough warm-up in PBEsol (148 atoms): 1,334 s on 32 vCPUs (AMD EPYC).", "r²SCAN+rVV10 force constants and dipole derivatives by finite differences in VASP, after a rough warm-up in PBEsol, 2 runs (148 atoms): 5,397 to 13,599 s each on 32 vCPUs (AMD EPYC).", "r²SCAN+rVV10 forces in two fields along the normal in VASP, after a rough warm-up in PBEsol (148 atoms): 1,253 s on 32 vCPUs (Intel Xeon).", "rev-vdW-DF2 relaxation in VASP, after a rough warm-up in PBEsol (148 atoms): 2,316 s on 16 vCPUs (AMD EPYC).", "rev-vdW-DF2 force constants and dipole derivatives by finite differences in VASP, after a rough warm-up in PBEsol (148 atoms): 13,329 s on 16 vCPUs (AMD EPYC).", "rev-vdW-DF2 forces in two fields along the normal in VASP, after a rough warm-up in PBEsol (148 atoms): 924 s on 16 vCPUs (AMD EPYC).", "PBEsol relaxation in VASP, after a rough warm-up in PBEsol (148 atoms): 894 s on 16 vCPUs (Intel Xeon).", "PBEsol force constants and dipole derivatives by finite differences in VASP, after a rough warm-up in PBEsol (148 atoms): 4,720 s on 16 vCPUs (AMD EPYC).", "PBEsol Born charges by perturbation theory in VASP, after a rough warm-up in PBEsol (148 atoms): 3,095 s on 16 vCPUs (AMD EPYC).", "PBEsol forces in two fields along the normal in VASP, after a rough warm-up in PBEsol (148 atoms): 584 s on 16 vCPUs (AMD EPYC)."]}